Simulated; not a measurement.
{"series": "CH3C(C)CHC(CH3)CHO*, on the clean faces of conductors", "what_changes": "the face", "about": "These values are gathered from the members' own records, and the series may have further members that aren't given here. A pair of members is compared in the methods that have both. The methods disagree on it if two put it in opposite orders, each by more than any stated margin, and it's otherwise too close to tell if one is within that margin. Signs are counted likewise. A percentage is null where the mean size is within the margin. Agreement between methods doesn't show that they're right.", "quantities": [{"quantity": "the energy of 7 CH4(g) + H2O(g) → CH3C(C)CHC(CH3)CHO* + 11 H2(g), in eV", "methods_and_checks": ["Plane-wave PAW DFT. rev-vdW-DF2 made the structures and vibrations, from starts that learned potentials proposed, and r²SCAN+rVV10, optB88-vdW and RPBE are single points on those structures. optB88-vdW is close kin to rev-vdW-DF2, so their agreement shows little, and RPBE has no dispersion, so it binds large fragments too weakly. A star marks what is adsorbed. Each fragment is alone in its cell on a clean face, where a film that grows is crowded and rough. Energies are electronic, with no zero-point energy unless they say so. Against 9 binding energies of H, O and small molecules on Ru, Rh and Ir, derived from measurements, the mean absolute error was 0.33 eV (29% of the mean size) in rev-vdW-DF2, 0.49 (43%) in r²SCAN+rVV10, 0.33 (29%) in optB88-vdW and 0.29 (25%) in RPBE. In rev-vdW-DF2, all of them were too strong. RPBE's error is mostly that of NH₃ and two alkanes, which it binds too weakly or not at all. In rev-vdW-DF2, 7 differences between them of over 0.2 eV (0.61 on average) were 25% off, and 100% had the right sign. So rev-vdW-DF2 missed our pass mark (0.2 eV and 25%, with differences under 50% off and 85% right in sign). Trends between faces are barely tested. No measured case had a halogen, a precursor or a large ligand, or was on Mo or a compound."], "members": [{"member": "Ru(0001)", "rev-vdW-DF2": 5.03, "r²SCAN+rVV10": 5.59, "optB88-vdW": 5.1, "RPBE": 8.07}, {"member": "Ru(10-11)", "rev-vdW-DF2": 4.36, "r²SCAN+rVV10": 4.89, "optB88-vdW": 4.49, "RPBE": 7.46}], "agreement": {"margin": 0.05, "all methods but RPBE": {"on_each_member's_sign": {"agree": 2, "disagree": 0}, "on_each_pair's_order": {"agree": 1, "disagree": 0}}, "all methods": {"on_each_member's_sign": {"agree": 2, "disagree": 0}, "on_each_pair's_order": {"agree": 1, "disagree": 0}}, "r²SCAN+rVV10 against rev-vdW-DF2": {"on_each_member's_sign": {"agree": 2, "disagree": 0}, "on_each_pair's_order": {"agree": 1, "disagree": 0}, "mean_difference": 0.545, "mean_absolute_difference_as_percent_of_the_mean_size": 11.6, "mean_absolute_difference_in_changes_between_members_as_percent_of_their_mean_size": 4.5}, "optB88-vdW against rev-vdW-DF2": {"on_each_member's_sign": {"agree": 2, "disagree": 0}, "on_each_pair's_order": {"agree": 1, "disagree": 0}, "mean_difference": 0.1, "mean_absolute_difference_as_percent_of_the_mean_size": 2.1, "mean_absolute_difference_in_changes_between_members_as_percent_of_their_mean_size": 9.0}, "RPBE against rev-vdW-DF2": {"on_each_member's_sign": {"agree": 2, "disagree": 0}, "on_each_pair's_order": {"agree": 1, "disagree": 0}, "mean_difference": 3.07, "mean_absolute_difference_as_percent_of_the_mean_size": 65.4, "mean_absolute_difference_in_changes_between_members_as_percent_of_their_mean_size": 9.0}}}]}